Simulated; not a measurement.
{"formula": "CsRbAs2P", "space_group": "Fmmm", "property": "Bader charges", "method": {"name": "r²SCAN+rVV10, with Bader's analysis of the density", "program": "our DFT code", "known_error": "In our tests on over 100 crystals, our DFT code's and VASP's mean charges of an element differed by 0.01 e in the median, and by about 0.3 e at most, in perchlorates, where our DFT code's match a calculation with all the electrons."}, "notes": ["A Bader charge is not an oxidation state: in a salt it's usually smaller, and in an alloy it also counts how the atoms share the space.", "Our own script averages the atoms' charges, and gives any maximum of the density on a bond between two like atoms of a non-metal or metalloid to those atoms."], "caution": "The crystal's structure or ground state is in some doubt; see the notes after the results.", "values": {"mean_charges_e": {"Cs": 0.76, "Rb": 0.76, "As": -0.44, "P": -0.64}, "mean_basin_volumes_Å3": {"Cs": 41.7, "Rb": 28.7, "As": 35.7, "P": 34.0}}, "structure": {"cell": {"a": 8.833, "b": 10.144, "c": 15.893}, "sites": [["Cs", "8f", 0.25, 0.25, 0.25], ["Rb", "8h", 0, 0.237, 0], ["As", "16n", 0.2247, 0, 0.4247], ["P", "8i", 0, 0, 0.355]], "relaxed_in": "r²SCAN+rVV10", "starting_structure": "a calculated one from the Open Quantum Materials Database"}, "ground_state": {"method": "r²SCAN+rVV10", "program": "our DFT code", "energy_above_hull_meV_per_atom": 19, "magnetic_order": "none"}, "notes_on_the_results": {"notes": ["The remaining notes are on the crystal's structure and ground state.", "At its size, the gap in r²SCAN+rVV10 is typically 20 to 40% too narrow, by our tests, and can be under half the real one."]}, "run_times": {"this_property": ["Our DFT code, r²SCAN+rVV10 single point with Bader charges (10 atoms, 128 k-points): 45 s on 4 vCPUs (Intel Xeon)."]}}